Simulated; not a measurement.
{"formula": "Ni2Ir", "space_group": "Cmcm", "property": "plasma frequency and Fermi velocity", "method": {"name": "r²SCAN", "program": "The DFT code and BoltzTraP2 26.3.1", "known_error": "In our tests on 28 metals, its plasma frequencies missed the measured ones by 13% in the median and were mostly too high, most of all in the magnets Fe and FeSn, at 1.7 and 2.6 times the measured."}, "notes": ["BoltzTraP2 interpolated the bands from 1156 irreducible k-points. The sums over the Fermi surface are at 300 K, without spin–orbit coupling. The plasma frequency is Drude's, unscreened. All electrons are taken to have one mean free path λ, which isn't calculated. Correlations that make electrons heavier are left out.", "These are the figures of the magnetic order that is given, and can change much with that order.", "The remaining notes are on the crystal's structure and ground state.", "r²SCAN can give a metal moments that are too large, or that the real one lacks, and can choose the wrong order."], "structure": {"cell": {"a": 3.611, "b": 10.932, "c": 3.621}, "sites": [["Ni", "4c", 0, 0.0852, 0.25], ["Ni", "4c", 0, 0.7518, 0.25], ["Ir", "4c", 0, 0.4137, 0.25]], "relaxed_in": "r²SCAN", "starting_structure": "a calculated one from the Alexandria database"}, "values": {"plasma_frequency_eV": 5.01, "rms_fermi_velocity_1e5_m_per_s": 2.98, "resistivity_times_mean_free_path_1e-16_ohm_m2": 6.82, "lowest_plasma_frequency_eV": 3.8, "highest_plasma_frequency_eV": 5.77, "resistivity_times_mean_free_path_along_best_axis_1e-16_ohm_m2": 5.41, "resistivity_times_mean_free_path_along_worst_axis_1e-16_ohm_m2": 10.4, "spin_polarisation_of_current_percent": -4}, "ground_state": {"method": "r²SCAN", "program": "dft", "energy_above_hull_meV_per_atom": 47, "magnetic_order": "ferromagnetic"}, "notes_on_the_results": {"notes": ["The plasma frequency is 5.77 eV along a, 5.25 along c and 3.80 along b, with a root mean square of 5.01.", "The resistivity times λ is 5.41 × 10⁻¹⁶ Ω m² along a, 6.27 along c and 10.4 along b, with a harmonic mean of 6.82.", "The mean plasma frequency is 3.47 eV for the majority spin and 3.62 eV for the minority spin, which add in squares. In these sums the two spins have 0.38 and 0.91 states per eV and atom, with root-mean-square velocities of 3.78 and 2.56 × 10⁵ m/s. With one relaxation time, the current's spin polarisation is 4%, in favour of the minority spin."]}, "run_times": {"this_property": ["r²SCAN single point with band energies, 6 runs (6 atoms, 1,344 k-points, spin-polarised): from 18 s (bands at 469 k-points) to 20 s (bands at 578 k-points) on 16 vCPUs (AMD EPYC), summing to 1.9 min.", "BoltzTraP2, band interpolation and Boltzmann transport, 3 runs (6 atoms, 18 bands): from 9 s (170 irreducible k-points) to 19 s (1,156 irreducible k-points) on 4 vCPUs (AMD EPYC), summing to 40 s.", "Together these used 33 vCPU-minutes."]}}